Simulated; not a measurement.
{"formula": "PtCu4Au", "space_group": "Pmmm", "property": "orbital make-up of the electronic states", "method": {"name": "r²SCAN, with Löwdin's projections of the states", "program": "our DFT code", "known_error": "In our tests on 61 crystals, our DFT code and VASP agreed within 0.05 eV on a centre and 1 point on a share nine times in ten, but another choice of orbitals often changes a share by 10 to 60% of itself, and typically moves a centre by 0.1 eV, or by 0.3 for an early metal's d and 0.7 for a metal's p."}, "notes": ["Our DFT code projects the states on free atoms' orbitals, made orthogonal by Löwdin's method, and our own script averages over energy, so counts and shares are approximate.", "A shell's centre is the mean energy of the middle 80% of its filled states, over all its element's atoms, and its marks are the means around their 10% and 90% points. Its count includes its share of the bonds, so a formally empty shell has one too.", "Energies are from the Fermi level, and states are counted down to −12 eV. A shell may have gaps between its marks, so its centre is a mean and needn't be a level. Weight in a distant band can pull a mark far out, and the centre too.", "Densities of states are of both spins, and are converged to about 5%, except beside narrow peaks and in dips. Those at the Fermi level are averaged over about 0.1 eV, so beside a steep edge they take in its tail.", "These states are calculated without spin–orbit coupling, which would split Au 5d and Pt 5d."], "caution": "Some of these results are doubtful; see the notes after them.", "values": {"filled_shells": {"Pt 5d": {"electrons_per_atom": 9.2, "centre_eV": -3.13, "lower_mark_eV": -5.3, "upper_mark_eV": -0.8}, "Cu 3d": {"electrons_per_atom": 9.8, "centre_eV": -2.6, "lower_mark_eV": -4.4, "upper_mark_eV": -1.4}, "Au 5d": {"electrons_per_atom": 9.7, "centre_eV": -4.99, "lower_mark_eV": -6.5, "upper_mark_eV": -2.3}}, "states_at_the_fermi_level_per_eV_per_atom": 0.29, "mean_states_per_eV_per_atom_in_ranges_from_the_fermi_level": {"−1.5 to 0 eV": 0.91, "−0.3 to 0 eV": 0.33, "0 to 0.3 eV": 0.26, "0 to 1.5 eV": 0.26}, "shares_at_the_fermi_level_percent": {"Cu 3d": 27, "Pt 5d": 20, "Au 5d": 4, "the rest": 49}, "states_at_the_fermi_level_per_eV_per_atom_of_its_element": {"Pt 5d": 0.34, "Cu 3d": 0.12, "Au 5d": 0.065}}, "structure": {"cell": {"a": 2.752, "b": 3.565, "c": 8.086}, "sites": [["Pt", "1a", 0, 0, 0], ["Cu", "2q", 0, 0, 0.3213], ["Cu", "2t", 0.5, 0.5, 0.1663], ["Au", "1h", 0.5, 0.5, 0.5]], "relaxed_in": "r²SCAN", "starting_structure": "a calculated one from the Alexandria database"}, "ground_state": {"method": "r²SCAN", "program": "our DFT code", "energy_above_hull_meV_per_atom": 30, "magnetic_order": "none"}, "notes_on_the_results": {"notes": ["Within 1.5 eV of the Fermi level the density of states, per eV and atom and averaged over about 0.1 eV, is highest (1.81) at the lower end of that range. Within 1.5 eV of the Fermi level it is lowest (0.24) at +1.00 eV.", "The rest of the states lies in shells that aren't named, such as most elements' outer s, or in no orbital, as between the atoms. At the Fermi level it is so large that the named shells are a poor description. Most metals' empty p shells aren't projected on, so their neighbours' counts and shares take in part of that weight."]}, "run_times": {"this_property": ["Our DFT code, r²SCAN single point with density of states (6 atoms, 650 k-points, 3,456-point k-mesh for the density of states): 20 s on 16 vCPUs (AMD EPYC)."]}}